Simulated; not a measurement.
{"formula": "SrCoPuO6", "space_group": "P-31c", "property": "Bader charges", "method": {"name": "r²SCAN+U (U = 2.3 eV on Co and 1 eV on Pu), with Bader's analysis of the density", "program": "our DFT code", "known_error": "In our tests on over 100 crystals, our DFT code's and VASP's mean charges of an element differed by 0.01 e in the median, and by about 0.3 e at most, in perchlorates, where our DFT code's match a calculation with all the electrons."}, "notes": ["A Bader charge is not an oxidation state: in a salt it's usually smaller, and in an alloy it also counts how the atoms share the space.", "Our own script averages the atoms' charges, and gives any maximum of the density on a bond between two like atoms of a non-metal or metalloid to those atoms.", "The values leave out spin–orbit coupling.", "The remaining notes are on the crystal's structure and ground state.", "With spin–orbit coupling a gap in r²SCAN+U is usually too narrow, so it needn't be nearer the real one than the gap without.", "r²SCAN+U can choose the wrong magnetic order, or give one to a crystal that really has none."], "caution": "The crystal's structure or ground state is in some doubt; see the notes after the results.", "structure": {"cell": {"a": 5.114, "c": 11.033}, "sites": [["Sr", "2b", 0, 0, 0], ["Co", "2c", "1/3", "2/3", 0.25], ["Pu", "2d", "2/3", "1/3", 0.25], ["O", "12i", 0.0133, 0.3719, 0.1513]], "relaxed_in": "r²SCAN+U (U = 2.3 eV on Co and 1 eV on Pu)", "starting_structure": "a calculated one from the Alexandria database"}, "values": {"mean_charges_e": {"Sr": 1.7, "Co": 1.51, "Pu": 2.73, "O": -0.99}, "mean_basin_volumes_Å3": {"Sr": 17.6, "Co": 7.2, "Pu": 13.1, "O": 14.5}}, "ground_state": {"method": "r²SCAN+U", "program": "our DFT code", "energy_above_hull_meV_per_atom": 102, "magnetic_order": "ferromagnetic", "kind_of_order_is_decided_in_this_method": false}, "notes_on_the_results": {"notes": ["The remaining notes are on the crystal's structure and ground state.", "The ground state's moments on plutonium are the spins alone, without the orbital moments that spin–orbit coupling brings. The real moments on plutonium, and their order, may be quite different, or they may vanish.", "The magnetic order is undecided, since the lowest states are too close to rank with confidence."]}, "run_times": {"this_property": ["Our DFT code, r²SCAN+U single point with Bader charges (18 atoms, 256 k-points, spin-polarised): 17 s on 16 vCPUs (AMD EPYC)."]}}